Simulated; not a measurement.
{"material": "amorphous SiO₂/largely crystalline HfO₂ with an oxide layer of 75% Ti and 25% Be", "family": "dipole layers between amorphous silica and largely crystalline hafnia", "design": {"dopant": "Ti", "codopant": "Be", "share": 25}, "added_cations_1e14_per_cm2": {"Be": 1.81, "Ti": 5.44}, "method": "Learned potentials made this structure. NEP89 quenched the two films, and PET-MAD relaxed them, and then, with every mass set to 25 u, melted the middle of the stack at 5000 K, held it at 3200 K for 4.5 ps, cooled it to 1400 K in 9 ps and then to 100 K, and relaxed it. r²SCAN at 500 eV (PAW, Γ point, dipole correction) then relaxed it for up to 12 steps, towards 0.12 eV/Å. Atoms tagged 0 stayed where the potentials put them, and those tagged 2 moved as one body. The undoped stacks' and crystalline oxides' values were calculated beforehand in the DFT code, with the same PAW files. A threshold shift is the vacuum step of a blank, which is the same stack with a layer of HfO₂, less this stack's.", "check_against_measurements": "This method missed its check: for six elements, differences between mean shifts were 0.32 V off, where 0.25 was allowed and predicting no change gives 0.44. That supports a large change's direction, and not its size. The other quantities are unchecked. No measured shift was compared for Be. Measured with Ti alone, in other stacks: about +0.25 V for 1 nm of its oxide (Maeng et al., Applied Physics Letters 96, 082905, 2010).", "limits": "There is no silicon channel, gate metal or fixed charge, and the layer was put at the interface by hand. The potentials have no explicit long-range electrostatics. PET-MAD's energies favour large dipoles more than r²SCAN's do, so it probably exaggerates differences between layers. The slab's free faces can set its gap. The melt's height is fixed by an assumed volume for each oxide, which the added thickness mostly repeats.", "note": "This is one small glass. Its step scatters from glass to glass by 0.6 to 1.2 V, depending on the layer, so only the mean of many is a prediction. A state's shares are as the DFT code divides it among the atoms, and another division would give other shares.", "zero_of_the_shifts": "The blank only adds HfO₂ to HfO₂, which should shift nothing, yet its vacuum step lies 0.26 ± 0.05 V from that of the stack with no layer, for an unknown cause. So the zero of these shifts is unsure by about that much, and those from the blank were mostly more negative than the measured ones. This layer's mean shift is negative from the blank and positive from the stack with no layer, so the calculation doesn't show which way it moves a threshold.", "threshold_shift_of_all_cells_V": {"mean": -0.066, "standard_error": 0.066, "cells": 126, "mean_from_the_stack_with_no_layer": 0.199}, "r2SCAN": {"vacuum_step_hafnia_less_silica_eV": -0.83, "slab_gap_eV": 2.276, "highest_filled_state_shares": {"Si": 0.0, "O": 0.94, "Hf": 0.06, "Ti": 0.0, "Be": 0.0}, "lowest_empty_state_shares": {"Si": 0.01, "O": 0.18, "Hf": 0.01, "Ti": 0.8, "Be": 0.0}, "threshold_shift_V": -1.023, "largest_force_left_eV_per_angstrom": 0.106, "dopants": {"Be": {"effective_coordination_number": 2.94, "oxygen_bond_angstrom": 1.541, "share_of_its_oxygens_on_Si": 0.83, "share_of_its_oxygens_on_Hf": 0.5}, "Ti": {"effective_coordination_number": 4.11, "oxygen_bond_angstrom": 1.861, "share_of_its_oxygens_on_Si": 0.3, "share_of_its_oxygens_on_Hf": 0.45}}, "Si_O_Si_bridges": 43, "oxygens_on_one_Si": 10, "O_O_bonds": 0}, "structure_from_the_learned_potentials": {"cell_angstrom": [10.5, 10.5, 28.0], "elements": "Si Si Si O O O O O Si O O O O O O O O O Si O Si O O O Si O O O O O Si O Si O O Si Si O Si Si Si O O O Si O O O Si O O Si O Si Si O O O O O O O O Si O O O Si Si O Si Si Hf O O Hf Hf O Hf O O O O O O Hf O Hf O Hf Hf O O Hf Hf O O O O Hf O O Hf O O O O Hf Hf Hf O Hf O O O O O Hf O O O O O Hf O Hf Hf O Hf O O O Hf O Hf O O O O O Hf O O O Ti Ti O O O O O O O Be O O Ti O Ti Be O Ti Ti O O O", "tags": "1010001100100101101101001010101101011000111101100110110100011001010110001221222122211212222212121222111211211122111121211121212211112222212111211111111111111111111111", "positions_angstrom": [[4.714, 8.332, 11.151], [5.356, 6.507, 5.621], [5.515, 1.757, 9.044], [4.18, 5.397, 5.46], [1.628, 4.806, 5.389], [1.114, 8.47, 7.555], [4.497, 2.489, 10.042], [5.57, 4.027, 12.004], [8.049, 5.33, 5.833], [6.78, 2.412, 8.286], [8.987, 0.658, 11.648], [6.089, 2.103, 5.769], [2.906, 4.525, 7.684], [3.062, 3.256, 12.133], [0.042, 10.028, 5.756], [8.403, 3.105, 11.12], [4.704, 7.032, 12.075], [6.75, 5.894, 5.028], [2.95, 5.563, 8.992], [5.852, 9.338, 11.779], [1.043, 8.726, 5.963], [5.268, 8.092, 9.63], [2.514, 9.02, 5.404], [9.442, 9.755, 8.089], [0.03, 1.922, 9.153], [4.476, 9.098, 7.307], [3.199, 8.998, 11.181], [7.927, 3.803, 6.341], [0.992, 10.146, 12.368], [8.487, 1.21, 6.538], [9.425, 4.191, 10.408], [0.809, 1.252, 10.396], [0.017, 8.71, 8.713], [10.113, 5.148, 11.517], [3.513, 2.834, 5.747], [0.118, 0.924, 11.836], [8.089, 1.54, 10.572], [0.571, 7.324, 5.303], [4.574, 1.642, 6.12], [4.758, 7.742, 8.141], [6.14, 4.225, 13.518], [8.962, 1.512, 9.227], [6.558, 1.08, 10.253], [5.637, 3.074, 14.515], [0.358, 5.767, 5.742], [0.098, 3.493, 9.502], [0.833, 9.199, 9.986], [5.62, 6.753, 7.204], [9.351, 6.058, 8.267], [1.705, 5.754, 10.077], [8.642, 5.062, 9.319], [4.083, 9.208, 5.726], [4.04, 4.957, 10.054], [1.081, 5.912, 11.611], [9.804, 0.37, 6.96], [9.709, 7.378, 9.111], [4.896, 7.964, 5.002], [0.142, 5.61, 7.362], [4.504, 1.344, 7.725], [5.188, 0.424, 13.791], [1.654, 5.281, 13.009], [0.369, 1.413, 7.665], [4.37, 0.25, 5.303], [4.261, 3.711, 11.092], [9.456, 5.36, 5.006], [1.072, 7.507, 11.932], [3.315, 7.041, 8.308], [1.584, 8.944, 11.389], [6.111, 9.647, 13.33], [8.207, 6.273, 7.153], [3.06, 4.377, 6.061], [7.349, 2.369, 6.75], [8.097, 5.026, 18.825], [9.902, 5.166, 22.942], [6.405, 7.972, 22.997], [8.132, 9.988, 18.819], [1.155, 9.124, 22.566], [9.904, 10.415, 22.943], [8.152, 3.873, 22.571], [10.155, 10.274, 15.001], [1.154, 7.654, 21.176], [1.152, 5.129, 20.984], [2.902, 5.166, 22.937], [1.16, 3.297, 17.456], [9.866, 3.772, 19.204], [2.904, 1.29, 21.467], [1.16, 5.964, 17.151], [8.155, 9.122, 22.57], [6.4, 2.723, 22.998], [6.402, 1.286, 21.473], [1.153, 3.874, 22.566], [8.151, 2.402, 21.184], [6.455, 3.674, 19.07], [2.904, 6.54, 21.468], [1.143, 4.846, 18.91], [4.662, 10.379, 20.985], [6.464, 8.999, 18.958], [2.904, 7.976, 22.993], [4.659, 5.13, 20.986], [4.654, 3.873, 22.568], [4.175, 0.593, 17.284], [2.814, 6.295, 19.288], [1.144, 9.992, 18.876], [8.154, 7.653, 21.182], [4.338, 5.814, 17.21], [8.474, 9.023, 16.74], [8.152, 5.126, 20.987], [2.855, 7.434, 17.606], [9.837, 7.45, 17.368], [2.914, 2.265, 17.798], [4.656, 7.654, 21.179], [9.901, 1.287, 21.47], [2.922, 8.928, 19.119], [8.369, 0.926, 17.329], [10.017, 6.3, 19.254], [6.359, 6.139, 19.376], [8.153, 10.377, 20.988], [4.608, 9.865, 15.7], [6.403, 5.164, 22.945], [2.782, 1.025, 19.362], [2.766, 9.66, 15.121], [1.211, 8.6, 17.287], [1.152, 10.379, 20.984], [9.885, 2.356, 17.814], [9.906, 7.975, 22.994], [4.714, 9.905, 18.915], [4.657, 9.124, 22.568], [1.151, 2.402, 21.176], [4.809, 4.803, 18.933], [6.303, 0.83, 15.91], [6.36, 1.018, 19.173], [2.968, 3.756, 19.161], [6.405, 6.537, 21.471], [4.654, 2.404, 21.178], [9.903, 6.538, 21.469], [6.404, 10.414, 22.946], [2.905, 10.416, 22.936], [10.005, 1.009, 19.322], [2.901, 2.726, 22.992], [2.752, 4.089, 15.094], [6.538, 2.241, 17.57], [4.528, 8.539, 17.156], [9.904, 2.725, 22.995], [9.841, 8.928, 18.964], [1.886, 3.292, 13.573], [8.409, 10.421, 15.516], [8.189, 3.424, 17.33], [8.687, 1.95, 14.792], [5.427, 8.424, 14.246], [0.117, 4.112, 14.681], [5.403, 5.61, 14.178], [4.697, 3.194, 17.301], [1.191, 0.811, 17.204], [5.14, 7.047, 13.502], [0.206, 2.319, 12.73], [7.593, 9.844, 13.93], [1.054, 5.785, 15.153], [10.362, 6.98, 15.256], [1.348, 0.218, 15.4], [5.827, 1.584, 14.621], [1.949, 1.728, 14.58], [9.234, 3.238, 13.815], [4.023, 5.286, 15.507], [8.344, 6.204, 17.288], [2.875, 6.671, 15.324], [7.747, 4.334, 13.545]]}, "structure_after_r2SCAN": {"cell_angstrom": [10.5, 10.5, 28.0], "elements": "Si Si Si O O O O O Si O O O O O O O O O Si O Si O O O Si O O O O O Si O Si O O Si Si O Si Si Si O O O Si O O O Si O O Si O Si Si O O O O O O O O Si O O O Si Si O Si Si Hf O O Hf Hf O Hf O O O O O O Hf O Hf O Hf Hf O O Hf Hf O O O O Hf O O Hf O O O O Hf Hf Hf O Hf O O O O O Hf O O O O O Hf O Hf Hf O Hf O O O Hf O Hf O O O O O Hf O O O Ti Ti O O O O O O O Be O O Ti O Ti Be O Ti Ti O O O", "tags": "1010001100100101101101001010101101011000111101100110110100011001010110001221222122211212222212121222111211211122111121211121212211112222212111211111111111111111111111", "positions_angstrom": [[4.725, 8.294, 11.09], [5.356, 6.507, 5.621], [5.527, 1.737, 9.035], [4.18, 5.397, 5.46], [1.628, 4.806, 5.389], [1.114, 8.47, 7.555], [4.512, 2.47, 10.018], [5.659, 4.019, 11.89], [8.049, 5.33, 5.833], [6.78, 2.412, 8.286], [9.042, 0.635, 11.58], [6.089, 2.103, 5.769], [2.906, 4.525, 7.684], [3.131, 3.245, 12.084], [0.042, 10.028, 5.756], [8.443, 3.089, 11.116], [4.68, 6.995, 12.004], [6.75, 5.894, 5.028], [2.964, 5.56, 8.978], [5.913, 9.273, 11.631], [1.043, 8.726, 5.963], [5.311, 8.047, 9.595], [2.514, 9.02, 5.404], [9.442, 9.755, 8.089], [0.052, 1.94, 9.138], [4.476, 9.098, 7.307], [3.227, 8.992, 11.108], [7.927, 3.803, 6.341], [1.05, 10.151, 12.331], [8.487, 1.21, 6.538], [9.442, 4.193, 10.4], [0.853, 1.234, 10.337], [0.017, 8.71, 8.713], [10.126, 5.171, 11.491], [3.513, 2.834, 5.747], [0.164, 0.909, 11.775], [8.118, 1.531, 10.545], [0.571, 7.324, 5.303], [4.574, 1.642, 6.12], [4.758, 7.742, 8.141], [6.244, 4.198, 13.397], [8.98, 1.548, 9.197], [6.587, 1.066, 10.234], [5.772, 3.002, 14.354], [0.358, 5.767, 5.742], [0.13, 3.505, 9.505], [0.83, 9.196, 9.982], [5.62, 6.753, 7.204], [9.351, 6.058, 8.267], [1.713, 5.756, 10.038], [8.648, 5.047, 9.308], [4.083, 9.208, 5.726], [4.063, 4.951, 10.018], [1.103, 5.919, 11.563], [9.804, 0.37, 6.96], [9.712, 7.375, 9.108], [4.896, 7.964, 5.002], [0.142, 5.61, 7.362], [4.504, 1.344, 7.725], [5.242, 0.374, 13.578], [1.714, 5.259, 12.918], [0.369, 1.413, 7.665], [4.37, 0.25, 5.303], [4.31, 3.708, 11.044], [9.456, 5.36, 5.006], [1.107, 7.506, 11.907], [3.315, 7.041, 8.308], [1.621, 8.937, 11.357], [6.197, 9.604, 13.16], [8.207, 6.273, 7.153], [3.06, 4.377, 6.061], [7.349, 2.369, 6.75], [8.155, 4.926, 18.546], [9.936, 5.04, 22.671], [6.44, 7.847, 22.726], [8.148, 9.876, 18.576], [1.19, 8.998, 22.295], [9.938, 10.29, 22.672], [8.187, 3.748, 22.3], [10.182, 10.212, 14.817], [1.188, 7.528, 20.905], [1.187, 5.004, 20.713], [2.937, 5.041, 22.666], [1.196, 3.209, 17.197], [9.909, 3.665, 18.944], [2.938, 1.165, 21.196], [1.212, 5.898, 16.903], [8.19, 8.997, 22.3], [6.435, 2.598, 22.727], [6.437, 1.161, 21.202], [1.188, 3.748, 22.294], [8.186, 2.277, 20.913], [6.532, 3.546, 18.83], [2.939, 6.415, 21.196], [1.188, 4.745, 18.645], [4.696, 10.254, 20.714], [6.486, 8.886, 18.722], [2.939, 7.851, 22.722], [4.694, 5.005, 20.715], [4.688, 3.748, 22.297], [4.178, 0.509, 17.001], [2.825, 6.193, 19.038], [1.176, 9.893, 18.619], [8.189, 7.528, 20.91], [4.384, 5.742, 17.013], [8.478, 8.926, 16.508], [8.187, 5.001, 20.716], [2.9, 7.355, 17.384], [9.872, 7.363, 17.122], [2.951, 2.183, 17.527], [4.691, 7.529, 20.908], [9.936, 1.162, 21.199], [2.96, 8.833, 18.869], [8.415, 0.836, 17.101], [10.052, 6.193, 18.983], [6.404, 6.014, 19.093], [8.187, 10.252, 20.717], [4.617, 9.783, 15.457], [6.438, 5.038, 22.674], [2.828, 0.927, 19.088], [2.799, 9.532, 14.826], [1.255, 8.519, 17.028], [1.186, 10.254, 20.712], [9.939, 2.266, 17.557], [9.941, 7.85, 22.723], [4.751, 9.82, 18.65], [4.692, 8.998, 22.297], [1.186, 2.277, 20.905], [4.874, 4.664, 18.687], [6.369, 0.716, 15.694], [6.386, 0.9, 18.895], [3.008, 3.652, 18.894], [6.44, 6.412, 21.2], [4.689, 2.279, 20.907], [9.937, 6.413, 21.198], [6.439, 10.288, 22.675], [2.94, 10.291, 22.665], [10.055, 0.905, 19.057], [2.936, 2.601, 22.72], [2.853, 3.996, 14.964], [6.603, 2.159, 17.318], [4.566, 8.458, 16.905], [9.938, 2.6, 22.724], [9.871, 8.827, 18.704], [1.942, 3.229, 13.501], [8.438, 10.347, 15.335], [8.246, 3.341, 17.057], [8.742, 1.914, 14.61], [5.55, 8.371, 14.085], [0.216, 4.059, 14.564], [5.508, 5.572, 14.045], [4.761, 3.096, 17.069], [1.239, 0.715, 16.959], [5.228, 6.999, 13.385], [0.27, 2.315, 12.631], [7.684, 9.824, 13.697], [1.11, 5.768, 14.928], [10.41, 6.954, 15.009], [1.394, 0.094, 15.178], [5.898, 1.503, 14.427], [2.022, 1.649, 14.462], [9.296, 3.24, 13.697], [4.093, 5.239, 15.321], [8.407, 6.1, 16.997], [2.955, 6.613, 15.102], [7.842, 4.368, 13.433]]}, "run_times": ["melt and quench of 2 cells with the learned potential PET-MAD, 64 runs (166 atoms): 2,324 to 5,666 s each on 4 vCPUs (AMD EPYC, Intel Xeon).", "r²SCAN relaxation, 128 runs (166 atoms): 115 to 806 s each on 16 vCPUs (AMD EPYC, Intel Xeon).", "HSE06 single point, 4 runs (166 atoms): 637 to 804 s each on 16 vCPUs (AMD EPYC, Intel Xeon)."]}